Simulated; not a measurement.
{"formula": "Y4ZnSeS2", "space_group": "P2/m", "property": "electric field gradients and quadrupole couplings", "method": {"name": "r²SCAN", "program": "dft", "known_error": "In our tests on 74 crystals, 83 quadrupole couplings of various elements lay typically 10% from the measured ones, and within 25% four times in five, though small ones can be far off."}, "notes": ["The gradients are for atoms at rest. Vzz is the tensor's principal value of largest size. A coupling is the size of eQVzz/h, for the isotope's tabulated quadrupole moment Q (Stone, IAEA, INDC(NDS)-0833, 2021). A site's number counts its element's sites in the structure's order.", "At Y1, Y2, Se, S1 and S2, a coarser mesh of k-points may change the gradient by up to a quarter, or by 0.04 × 10²¹ V/m² where it is small."], "caution": "Some of these results are doubtful; see the notes after them.", "structure": {"cell": {"a": 7.012, "b": 3.928, "c": 6.995, "beta": 108.59}, "sites": [["Y", "2m", 0.2393, 0, 0.7426], ["Y", "2n", 0.2487, 0.5, 0.2549], ["Zn", "1a", 0, 0, 0], ["Se", "1e", 0.5, 0.5, 0], ["S", "1f", 0, 0.5, 0.5], ["S", "1g", 0.5, 0, 0.5]], "relaxed_in": "r²SCAN", "starting_structure": "a calculated one from the Alexandria database"}, "values": {"sites": {"Y1": {"Vzz_1e21_V_per_m2": -3.37, "asymmetry": 0.36}, "Y2": {"Vzz_1e21_V_per_m2": 2.91, "asymmetry": 0.15}, "Zn": {"Vzz_1e21_V_per_m2": 5.0, "asymmetry": 0.24, "Vzz_axis": "along b", "isotope": "67Zn", "quadrupole_coupling_size_MHz": 14.8, "highest_NQR_line_MHz": 4.38}, "Se": {"Vzz_1e21_V_per_m2": 3.7, "asymmetry": 0.59}, "S1": {"Vzz_1e21_V_per_m2": -1.48, "asymmetry": 0.99, "isotope": "33S", "quadrupole_coupling_size_MHz": 2.48, "highest_NQR_line_MHz": 1.43}, "S2": {"Vzz_1e21_V_per_m2": -1.9, "asymmetry": 0.8, "isotope": "33S", "quadrupole_coupling_size_MHz": 3.19, "highest_NQR_line_MHz": 1.76}}}, "ground_state": {"method": "r²SCAN", "program": "dft", "energy_above_hull_meV_per_atom": 34, "magnetic_order": "none"}, "notes_on_the_results": {"notes": ["Where the asymmetry is near 1, Vzz's sign and axis say little."]}, "run_times": {"this_property": ["r²SCAN single point with electric field gradients, 2 runs (8 atoms): 15 s (1,008 k-points) and 30 s (2,200 k-points) on 16 vCPUs (AMD EPYC)."]}}